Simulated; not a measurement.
{"formula": "MgCdZn2Te4", "space_group": "I-42m", "property": "band gap's change with temperature", "method": {"name": "the non-adiabatic theory of Allen, Heine and Cardona, with r²SCAN's electrons and harmonic phonons from displaced atoms in a supercell, and a learned potential's thermal expansion", "program": "VASP 6.6.1, with our DFT code for the Born charges, the electronic permittivity and the expansion's effect on the gap; UPET 0.3.1 for the learned potentials; phonopy 4.13.0 to test the phonons; and our own scripts for the force constants, the longest polar waves, Fröhlich's estimate and the expansion", "known_error": "In our tests on tetrahedral group IV, III–V and II–VI semiconductors, 12 slopes near 300 K were typically 12% off measurement, mostly too gentle, and 15 zero-point shifts 40% off (most against the values in Miglio et al., arXiv:2011.12765), mostly too large in size, but other crystals may err far more: in LiH the method missed nearly all of the gap's measured fall from 0 to 300 K."}, "notes": ["Each shift, and each change of the cell, is from the static crystal, whose atoms are at rest. A band edge's shift is positive upward in energy. The edges' wave vectors are the ground state's, and a real or warm crystal may order its valleys otherwise. Excitons, spin–orbit coupling and the phonons' anharmonicity are left out.", "The thermal expansion is by the quasi-harmonic approximation to first order, in the learned potential PET-OMAD, on a structure that the potential relaxed and DFT didn't. Its strains are put on the cell that is given, and DFT gives their effect on the gap.", "Such potentials' expansions are typically 10 to 20% off measurement, and sometimes far more, and they often err on which axis expands more.", "The phonons were calculated in one supercell, of 64 atoms and with one wave vector for its electrons, and interpolated to a mesh of 14×14×14, with a correction for longer polar waves.", "The interpolation has the atoms' dipoles but not their quadrupoles, which overstates the piezoelectric coupling to sound, and can steepen the gap's fall by a few hundredths of a meV/K.", "With Te, spin–orbit coupling can change an edge and its shift.", "The vibrations are calculated without rVV10, in the cell that was relaxed with it.", "Fröhlich's binding, αħω, is what the field of the polar phonons alone would give a carrier at its band edge, and is only for comparison. Its mass is the square of the mean of √m over directions and over the edge's bands, a polar phonon's energy from the edge.", "The gap at 300 K is the ground state's gap without spin–orbit coupling plus the shift, so it has that gap's error.", "The remaining notes are on the crystal's structure and ground state.", "The gap in r²SCAN+rVV10 is typically 20 to 30% too narrow, by our tests.", "With spin–orbit coupling a gap in r²SCAN+rVV10 is usually too narrow, so it needn't be nearer the real one than the gap without."], "structure": {"cell": {"a": 6.249, "c": 12.684}, "sites": [["Mg", "2a", 0, 0, 0], ["Cd", "2b", 0, 0, 0.5], ["Zn", "4d", 0, 0.5, 0.25], ["Te", "8i", 0.2469, 0.2469, 0.134]], "relaxed_in": "r²SCAN+rVV10", "starting_structure": "a calculated one from the Alexandria database"}, "values": {"slope_at_300_K_meV_per_K": -0.49, "zero_point_shift_meV": -65, "shift_at_300_K_meV": -176, "change_from_0_to_300_K_meV": -111, "band_gap_at_300_K_in_r²SCAN+rVV10_eV": 1.64, "by_vibrations_at_a_fixed_lattice": {"slope_at_300_K_meV_per_K": -0.41, "zero_point_shift_meV": -49, "shift_at_300_K_meV": -147}, "by_thermal_expansion": {"slope_at_300_K_meV_per_K": -0.08, "zero_point_shift_meV": -16, "shift_at_300_K_meV": -29}, "valence_edge_at_a_fixed_lattice": {"at": "Γ", "slope_at_300_K_meV_per_K": 0.22, "zero_point_shift_meV": 29, "shift_at_300_K_meV": 79}, "conduction_edge_at_a_fixed_lattice": {"at": "Γ", "slope_at_300_K_meV_per_K": -0.19, "zero_point_shift_meV": -21, "shift_at_300_K_meV": -68}, "frohlich_coupling": {"hole": 0.7, "electron": 0.35}, "frohlich_binding_meV": {"hole": 18, "electron": 9}, "frohlich_mass_m_e": {"hole": 0.55, "electron": 0.14}, "mean_electronic_permittivity": 6.9, "mean_static_permittivity": 9.5, "mean_polar_phonon_meV": 25, "mean_phonon_meV": 16, "rms_displacement_along_one_axis_pm": {"Mg": {"0 K": 6.2, "300 K": 13.0}, "Zn": {"0 K": 5.1, "300 K": 13.1}, "Cd": {"0 K": 4.7, "300 K": 13.8}, "Te": {"0 K": 4.1, "300 K": 11.4}}, "volume_change_in_a_learned_potential_percent": {"0 K": 0.4, "300 K": 0.78}, "axes_change_at_300_K_in_a_learned_potential_percent": {"a": 0.39, "c": 0.0}}, "ground_state": {"method": "r²SCAN+rVV10", "program": "our DFT code", "energy_above_hull_meV_per_atom": 17, "band_gap_eV": 1.82, "band_gap_with_spin_orbit_eV": 1.55, "magnetic_order": "none"}, "notes_on_the_results": {"notes": ["A second learned potential, PET-MAD, gives its own expansion, likewise of a structure that it relaxed, which moves the gap by −14 meV at 0 K and −28 meV at 300 K, with a slope of −0.113 meV/K.", "Halving that mesh moves the shifts at 0 and 300 K by 11 and 1 meV, and the slope by 0.05 meV/K.", "In VASP's runs for the vibrations, the gap between the wave vectors of the ground state's edges is 1.85 eV before any shift."]}, "run_times": {"this_property": ["Our DFT code, r²SCAN single point (8 atoms, 75 k-points): 9 s on 4 vCPUs (AMD EPYC).", "Our DFT code, r²SCAN DFPT permittivity and Born charges with their ground state (8 atoms, 75 k-points, 6×6×6 k-mesh for the density and further k-points of its own for the field's response): 36 s on 16 vCPUs (AMD EPYC).", "The learned potential PET-OMAD, relaxation, and quasi-harmonic phonons in supercells (8-atom unit cell): 1.9 min on 4 vCPUs (AMD EPYC).", "Our DFT code, r²SCAN+rVV10 single point, 7 runs (8 atoms, 147 k-points): 12 to 13 s each on 4 vCPUs (AMD EPYC), summing to 88 s.", "Our DFT code, r²SCAN+rVV10 single point with band energies, 7 runs (8 atoms, 36 k-points, bands at 31 k-points): 14 to 16 s each on 4 vCPUs (AMD EPYC), summing to 1.7 min.", "The learned potential PET-MAD, relaxation, and quasi-harmonic phonons in supercells (8-atom unit cell): 2.7 min on 4 vCPUs (AMD EPYC)."]}}